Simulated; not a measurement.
{"formula": "CuZn13", "space_group": "C2/m", "property": "plasma frequency and Fermi velocity", "method": {"name": "r²SCAN", "program": "The DFT code and BoltzTraP2 26.3.1", "known_error": "In our tests on 28 metals, its plasma frequencies missed the measured ones by 13% in the median and were mostly too high, most of all in the magnets Fe and FeSn, at 1.7 and 2.6 times the measured."}, "notes": ["BoltzTraP2 interpolated the bands from 6751 irreducible k-points. The sums over the Fermi surface are at 300 K, without spin–orbit coupling. The plasma frequency is Drude's, unscreened. All electrons are taken to have one mean free path λ, which isn't calculated. Correlations that make electrons heavier are left out."], "structure": {"cell": {"a": 10.724, "b": 7.372, "c": 5.111, "beta": 102.13}, "sites": [["Cu", "2a", 0, 0, 0], ["Zn", "2c", 0, 0, 0.5], ["Zn", "4i", 0.2193, 0, 0.8553], ["Zn", "4i", 0.3912, 0, 0.5783], ["Zn", "8j", 0.0849, 0.3076, 0.8302], ["Zn", "8j", 0.1758, 0.1784, 0.3079]], "relaxed_in": "r²SCAN", "starting_structure": "a calculated one, made by putting other elements into a structure from the Materials Project or the Crystallography Open Database and relaxing it with the learned potential PET-OMat"}, "values": {"plasma_frequency_eV": 6.46, "rms_fermi_velocity_1e5_m_per_s": 9.56, "resistivity_times_mean_free_path_1e-16_ohm_m2": 12.5, "lowest_plasma_frequency_eV": 5.91, "highest_plasma_frequency_eV": 6.96, "resistivity_times_mean_free_path_along_best_axis_1e-16_ohm_m2": 11.4, "resistivity_times_mean_free_path_along_worst_axis_1e-16_ohm_m2": 14.3}, "ground_state": {"method": "r²SCAN", "program": "dft", "energy_above_hull_meV_per_atom": 28, "magnetic_order": "none"}, "notes_on_the_results": {"notes": ["The plasma frequency is 6.96 eV at 9° from the normal to the ab plane, 6.48 along b and 5.91 at 9° from a, with a root mean square of 6.46. On their own k-mesh, these sums have 0.25 states per eV and atom at the Fermi level.", "The resistivity times λ is 11.4 × 10⁻¹⁶ Ω m² at 8° from the normal to the ab plane, 12.0 along b and 14.3 at 8° from a, with a harmonic mean of 12.5."]}, "run_times": {"this_property": ["r²SCAN single point with band energies, 13 runs (14 atoms, 243 k-points): from 15 s (bands at 121 k-points) to 67 s (bands at 1,688 k-points) on 16 vCPUs (AMD EPYC), summing to 8.6 min.", "BoltzTraP2, band interpolation and Boltzmann transport, 4 runs (14 atoms): from 21 s (7 bands, 304 irreducible k-points) to 57 s (7 bands, 2,211 irreducible k-points) on 4 vCPUs (AMD EPYC), summing to 2.2 min.", "BoltzTraP2, band interpolation and Boltzmann transport (14 atoms, 7 bands, 6,751 irreducible k-points): 2.7 min on 32 vCPUs (AMD EPYC).", "Together these used 3.9 vCPU-hours."]}}